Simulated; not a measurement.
{"formula": "Sr2PdAu3Ge4", "space_group": "P-4m2", "property": "optical response and colour of a metal", "method": {"name": "r²SCAN", "program": "dft", "known_error": "In our tests on 21 metals, its reflectance near 633 nm missed the measured one by 4 percentage points in the median, but by 19 to 28 in copper, TiN and AuAl₂, and in an earlier test by 38 in VN."}, "notes": ["The spectrum is that of independent particles, without local fields or spin–orbit coupling. The free electrons' damping isn't calculated, but taken as 0.1 eV. The transitions between bands are smeared by 0.1 eV, and their lifetimes, which would smooth peaks and dips, are left out.", "A reflectance is a flat surface's at normal incidence, and the colour is that of its mirror reflection in daylight. They and ε are means over polarisations. The film is free-standing and has that mean ε, and the sunlight is AM1.5G. The sphere is far smaller than the wavelength, and a value for a range is a mean over photon energy. The dip is the lowest clear local minimum from 390 to 750 nm, and its place is only rough.", "r²SCAN puts the filled d bands of Au too high, so any transitions from them begin too low, in a true metal by some tenths of an eV.", "The lowest plasmon is taken as the first energy at which ε₁ rises through zero with an ε₂ under 2, or under 5 if that zero is sharp. The strongest peak of energy loss can lie far higher. Over 8 eV ε₁ often grazes zero, so the plasmon can be many eV wide, and another zero could have counted. Its energy hasn't been tested against measurement."], "structure": {"cell": {"a": 4.494, "c": 10.454}, "sites": [["Sr", "2g", 0, 0.5, 0.247], ["Pd", "1a", 0, 0, 0], ["Au", "1b", 0.5, 0.5, 0], ["Au", "2g", 0, 0.5, 0.6334], ["Ge", "1c", 0.5, 0.5, 0.5], ["Ge", "1d", 0, 0, 0.5], ["Ge", "2g", 0, 0.5, 0.8786]], "relaxed_in": "r²SCAN", "starting_structure": "a calculated one from the Alexandria database"}, "values": {"unscreened_plasma_energy_of_free_electrons_eV": 4.93, "least_unscreened_plasma_energy_over_polarisations_eV": 3.51, "polarisation_of_plasmon_and_onset": "across c", "lowest_plasmon_eV": 12.99, "interband_onset_eV": null, "reflectance_percent": {"450 nm": 41, "550 nm": 53, "633 nm": 63, "650 nm": 65}, "permittivity_at_633_nm": {"ε1": -7.9, "ε2": 11}, "dip_in_reflectance": {"wavelength_nm": 410, "reflectance_percent": 37}, "interband_ε2": {"0.5 eV": 62, "0.75 eV": 40, "1 eV": 30, "1.25 eV": 23, "1.5 eV": 15, "2 eV": 9.9, "3 eV": 7.6, "5 eV": 6.7}, "plasmonic_quality_−ε1/ε2_at_633_nm": 0.74, "colour_CIELAB": {"L*": 78, "a*": 3, "b*": 14, "C*": 14}, "sunlight_absorbed_by_an_opaque_piece_percent": 36, "daylight_through_a_10_nm_film_percent": 41, "width_of_hyperbolic_range_eV": 0.0, "absorption_of_a_small_sphere_in_water_um2_per_um3": {"400 to 700 nm": 27, "700 to 1350 nm": 5.3}, "mean_interband_ε2_from_800_to_2500_nm": 31}, "ground_state": {"method": "r²SCAN", "program": "dft", "energy_above_hull_meV_per_atom": 12, "magnetic_order": "none"}, "notes_on_the_results": {"notes": ["The free electrons' plasma energy is 4.93 eV (5.5 across c and 3.5 along c). The plasmon is given for light polarised across c, where the crystal conducts best. That polarisation's ε₁ first rises through zero at 4.49 eV, but with an ε₂ of 5.7 that is too damped to count as a plasmon. The lowest zero that is sharp, or has little loss, is the plasmon at 12.99 eV.", "Up to 8 eV, the mean ε₂ of the transitions between bands has a local peak of 9.3 at 3.4 eV. For light polarised across c, the ε₂ of the transitions between bands is already over 1 at 0.3 eV, the lowest energy that is looked at, so no onset is given. A clear window, in which it stays under 1 just above the plasmon, is looked for only where the plasmon lies under 5 eV.", "At 633 nm, depending on the polarisation, it reflects 64% across c and 61% along c, a contrast of 3 points.", "The absorption of a small sphere of it in water has no strong, clear peak between 0.5 and 5 eV, but rises to 63 μm² per μm³ by 5 eV. The sphere's plasmon needs ε₁ near −3.5 and a small ε₂.", "From 2.75 eV to 3.69 eV, ε₁ is negative for one polarisation and positive for another, and that is the widest of several such stretches. But to count as hyperbolic it has to be larger in size than ε₂ in both, and no such range is 0.05 eV wide. Within that stretch it comes nearest at 2.84 eV, where ε is −1.9 + 9.2i across c and 1.3 + 5.0i along c."]}, "run_times": {"this_property": ["r²SCAN single point with independent-particle optics (10 atoms, 294 k-points, 147-point k-mesh for the optics, 154 bands, k·p interpolation between the k-points): 1.8 min on 4 vCPUs (AMD EPYC)."]}}